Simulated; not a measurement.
{"formula": "Th2Ru6C5", "space_group": "P4/mbm", "property": "optical response and colour of a metal", "method": {"name": "r²SCAN", "program": "dft", "known_error": "In our tests on 21 metals, its reflectance near 633 nm missed the measured one by 4 percentage points in the median, but by 19 to 28 in copper, TiN and AuAl₂, and in an earlier test by 38 in VN."}, "notes": ["The spectrum is that of independent particles, without local fields or spin–orbit coupling. The free electrons' damping isn't calculated, but taken as 0.1 eV. The transitions between bands are smeared by 0.1 eV, and their lifetimes, which would smooth peaks and dips, are left out.", "A reflectance is a flat surface's at normal incidence, and the colour is that of its mirror reflection in daylight. They and ε are means over polarisations. The film is free-standing and has that mean ε, and the sunlight is AM1.5G. The sphere is far smaller than the wavelength, and a value for a range is a mean over photon energy. The dip is the lowest clear local minimum from 390 to 750 nm, and its place is only rough.", "The lowest plasmon is taken as the first energy at which ε₁ rises through zero with an ε₂ under 2, or under 5 if that zero is sharp. The strongest peak of energy loss can lie far higher. Over 8 eV ε₁ often grazes zero, so the plasmon can be many eV wide, and another zero could have counted. Its energy hasn't been tested against measurement."], "values": {"unscreened_plasma_energy_of_free_electrons_eV": 2.87, "least_unscreened_plasma_energy_over_polarisations_eV": 2.46, "polarisation_of_plasmon_and_onset": "along c", "lowest_plasmon_eV": 13.26, "interband_onset_eV": null, "reflectance_percent": {"450 nm": 47, "550 nm": 49, "633 nm": 54, "650 nm": 54}, "permittivity_at_633_nm": {"ε1": 3.5, "ε2": 21}, "dip_in_reflectance": {"wavelength_nm": 400, "reflectance_percent": 47}, "interband_ε2": {"0.5 eV": 57, "0.75 eV": 42, "1 eV": 28, "1.25 eV": 28, "1.5 eV": 32, "2 eV": 21, "3 eV": 17, "5 eV": 10}, "colour_CIELAB": {"L*": 76, "a*": 3, "b*": 2, "C*": 4}, "sunlight_absorbed_by_an_opaque_piece_percent": 46, "daylight_through_a_10_nm_film_percent": 24, "width_of_hyperbolic_range_eV": 0.0, "absorption_of_a_small_sphere_in_water_um2_per_um3": {"400 to 700 nm": 12, "700 to 1350 nm": 4.4}, "mean_interband_ε2_from_800_to_2500_nm": 34}, "structure": {"cell": {"a": 9.103, "c": 4.179}, "sites": [["Th", "4g", 0.1736, 0.6736, 0], ["Ru", "2a", 0, 0, 0], ["Ru", "2c", 0, 0.5, 0.5], ["Ru", "8j", 0.0714, 0.2115, 0.5], ["C", "2b", 0, 0, 0.5], ["C", "8k", 0.374, 0.874, 0.1712]], "relaxed_in": "r²SCAN", "starting_structure": "a measured one from the Crystallography Open Database"}, "ground_state": {"method": "r²SCAN", "program": "dft", "energy_above_hull_meV_per_atom": 0, "magnetic_order": "none"}, "notes_on_the_results": {"notes": ["The free electrons' plasma energy is 2.87 eV (2.5 across c and 3.6 along c). The plasmon is given for light polarised along c, where the crystal conducts best. That polarisation's ε₁ first rises through zero at 0.99 eV, but with an ε₂ of 31 that is too damped to count as a plasmon. The lowest zero that is sharp, or has little loss, is the plasmon at 13.26 eV.", "For light polarised along c, the ε₂ of the transitions between bands is already over 1 at 0.3 eV, the lowest energy that is looked at, so no onset is given. A clear window, in which it stays under 1 just above the plasmon, is looked for only where the plasmon lies under 5 eV.", "At 633 nm, by axis, ε is 8.2 + 21i across c and −6.1 + 21i along c. Depending on the polarisation, it reflects 50% across c and 61% along c, a contrast of 10 points by the unrounded values.", "The absorption of a small sphere of it in water has no strong, clear peak between 0.5 and 5 eV, but rises to 48 μm² per μm³ by 5 eV. The sphere's plasmon needs ε₁ near −3.5 and a small ε₂.", "From 1.49 eV to 2.18 eV, ε₁ is negative for one polarisation and positive for another, and that is the widest of several such stretches. But to count as hyperbolic it has to be larger in size than ε₂ in both, and no such range is 0.05 eV wide. Within that stretch it comes nearest at 1.68 eV, where ε is 8.0 + 22i across c and −9.5 + 32i along c."]}, "run_times": {"this_property": ["r²SCAN single point with independent-particle optics (26 atoms, 192 k-points, 96-point k-mesh for the optics, 358 bands, k·p interpolation between the k-points): 1.8 min on 16 vCPUs (AMD EPYC)."]}}